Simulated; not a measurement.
{"material": "amorphous In₁₈Te₇₀Se₁₂", "family": "selector and phase-change alloys", "design": {"base": "Te", "second": "In", "second_percent": 18, "third": "Se", "third_percent": 12, "fourth": null, "fourth_percent": 0}, "nominal_atomic_percent": {"In": 18.0, "Se": 12.0, "Te": 70.0}, "method": "One cell of this glass, which learned potentials quenched from the melt and DFT then relaxed. One cell's values scatter about the glass's. The melts were cooled under a load, which was chosen to bring six trial glasses near their measured densities. So fast a quench leaves more disorder than a real glass has, and the composition may really crystallise or unmix. VASP then calculated the cells in r²SCAN+rVV10 at one k-point, without spin. A cell counts as relaxed if no force is over 0.15 eV/Å. A learned potential proposes how the ions follow a strain or a field, and directions in which it slides are pinned. That can leave one cell's modulus a fifth too high. The moduli are Voigt's averages, an upper bound. Neighbours are counted within 0.4 Å of the sum of their covalent radii but not across four-membered rings, and their means are over the atoms. The mean bond length averages each kind of bond's median. The formation energy is from the elements' crystals and molecules, whose runs had their own cutoff and k-meshes, with no correction. The electrons' responses are plain r²SCAN's. The spectrum is of independent electrons on a finer mesh, with the empty bands raised by HSE06's shift. Tauc's line is fitted where α is 100,000 to 400,000 per cm. The index is at 1550 nm, from that spectrum alone. The index leaves out the defects' absorption, below the Tauc gap or under 0.25 eV in r²SCAN. A nearly gapless cell's index can be a fifth from the others'.", "check_against_measurements": {"summary": "Against measurements on chalcogenide films and glasses, this method's mean error, and its root-mean-square error in a change, were: density 3% low and 4% (32 cases, and 1 with no value); Young's modulus 14% low and 20% (32 cases); index 7% high and 11% (18 cases); dielectric constant κ 4% high and 24% (8 cases, and 2 with no value); Tauc gap 22% low and 29% (27 cases). Over amorphous materials of all sorts, they were 1% high and 2% for 50 bond lengths, and 1% high and 13% for 53 coordination numbers. Between like materials the Tauc gap did no better than predicting no change. There were too few cases to judge dielectric constant κ. No formation energy or thermal conductivity was compared.", "properties": {"density": {"bar": "met", "least_change_taken_as_resolved": "10%"}, "Young's modulus": {"bar": "missed, with an error in a change of 20%, against a bar of 13% and 44% for predicting no change", "least_change_taken_as_resolved": "22%"}, "refractive index": {"bar": "missed, with an error in a change of 11%, against a bar of 3.5% and 22% for predicting no change", "least_change_taken_as_resolved": "13%"}, "mean bond length": {"bar": "missed, with an error in a change of 2.7% among films, against a bar of 2% and 22% for predicting no change", "least_change_taken_as_resolved": "4%"}, "mean coordination number": {"bar": "missed, with an error in a change of 13% (15% among films), against a bar of 10% and 69% for predicting no change", "least_change_taken_as_resolved": "17%"}}, "failed": {"Tauc gap, between like materials": "an error in a change of 29%, against a bar of 9% and 24% for predicting no change"}}, "atoms_in_the_cell": {"In": 18, "Se": 12, "Te": 70}, "density_g_per_cm3": 5.638, "youngs_modulus_gpa": 21.403, "mean_coordination": 2.86, "mean_bond_length_angstrom": 2.818, "formation_energy_ev_per_atom": -0.123, "bulk_modulus_gpa": 16.87, "shear_modulus_gpa": 8.305, "failures": [], "structure_from_the_learned_potential": {"cubic_cell_side_angstrom": 14.94, "positions_angstrom": {"In": [[11.496, 3.108, 2.142], [11.958, 3.406, 13.135], [14.737, 2.078, 4.827], [14.855, 12.01, 2.443], [6.429, 3.166, 2.251], [13.95, 0.671, 0.685], [5.731, 2.156, 12.498], [3.896, 5.199, 10.756], [3.486, 12.312, 2.423], [2.621, 14.385, 13.987], [4.838, 2.242, 8.505], [6.793, 11.742, 0.688], [6.071, 13.432, 12.379], [4.26, 4.684, 14.741], [9.512, 12.652, 3.121], [9.631, 2.232, 5.204], [9.983, 12.283, 13.965], [9.154, 14.823, 10.064]], "Se": [[5.09, 0.172, 14.384], [9.044, 2.136, 2.67], [11.449, 1.464, 14.775], [8.739, 13.649, 0.828], [3.28, 3.462, 12.603], [7.827, 0.467, 12.261], [6.813, 3.651, 14.483], [6.115, 3.813, 10.244], [1.679, 14.014, 1.47], [14.151, 2.641, 2.341], [11.623, 3.925, 4.802], [1.878, 11.258, 4.127]], "Te": [[3.423, 12.1, 12.415], [3.414, 2.83, 1.721], [12.2, 7.333, 6.823], [12.743, 13.166, 1.025], [2.349, 6.934, 14.194], [9.823, 3.611, 11.336], [7.175, 12.685, 4.814], [10.275, 14.663, 6.28], [5.914, 1.558, 4.608], [10.966, 6.743, 11.734], [9.534, 7.493, 9.011], [5.854, 3.871, 6.224], [6.753, 5.919, 3.035], [1.668, 8.614, 2.998], [11.946, 5.311, 0.39], [9.207, 6.007, 1.343], [11.437, 9.5, 11.999], [5.276, 9.822, 8.544], [10.881, 1.998, 9.327], [0.703, 1.475, 13.553], [5.62, 10.156, 4.501], [11.749, 14.075, 3.89], [13.642, 7.927, 0.592], [3.809, 11.135, 6.626], [2.806, 0.453, 4.601], [8.959, 11.858, 9.206], [13.108, 0.073, 12.351], [8.355, 3.187, 7.538], [8.231, 8.353, 6.575], [4.023, 7.831, 11.769], [2.312, 5.103, 8.478], [13.167, 5.995, 10.163], [3.399, 0.863, 10.805], [14.618, 11.349, 12.962], [4.956, 7.086, 7.649], [3.147, 13.238, 9.694], [4.141, 10.755, 0.214], [10.199, 9.937, 3.146], [14.393, 4.272, 11.982], [6.05, 12.838, 9.339], [5.754, 13.909, 2.63], [10.118, 6.311, 5.345], [12.675, 11.235, 8.527], [12.863, 13.961, 8.291], [7.072, 0.455, 8.066], [8.581, 7.615, 14.189], [9.334, 10.969, 6.551], [7.497, 9.475, 2.242], [13.594, 3.275, 7.212], [0.693, 2.824, 9.074], [3.79, 7.726, 5.185], [2.106, 9.152, 10.144], [2.588, 0.918, 7.333], [0.756, 6.234, 1.577], [11.08, 9.788, 14.781], [1.046, 4.606, 5.188], [7.56, 11.114, 12.933], [14.575, 9.007, 11.465], [4.888, 7.059, 1.15], [0.525, 8.35, 7.324], [7.365, 8.049, 10.652], [14.793, 14.35, 10.244], [0.201, 14.28, 4.985], [14.048, 8.202, 4.684], [7.126, 5.885, 12.469], [0.637, 10.055, 0.369], [3.327, 4.989, 3.632], [13.007, 10.801, 4.42], [11.115, 13.155, 11.587], [0.384, 11.037, 7.6]]}}, "structure_relaxed_by_dft": {"cubic_cell_side_angstrom": 15.21, "positions_angstrom": {"In": [[12.234, 3.511, 1.58], [12.182, 3.688, 13.166], [14.325, 2.711, 4.344], [15.123, 12.443, 2.34], [6.443, 2.963, 2.462], [14.224, 0.827, 0.304], [5.827, 2.236, 12.994], [4.26, 5.172, 11.074], [3.554, 12.835, 2.656], [2.609, 14.569, 14.357], [5.333, 1.998, 8.852], [6.985, 11.538, 0.617], [6.065, 13.686, 12.715], [4.225, 4.712, 15.014], [9.556, 12.862, 3.077], [9.68, 2.091, 4.879], [9.96, 12.451, 14.097], [9.382, 0.483, 10.561]], "Se": [[5.083, 0.173, 14.686], [8.846, 1.901, 2.451], [11.716, 1.739, 14.906], [8.586, 13.7, 0.779], [3.346, 3.444, 12.838], [7.856, 0.5, 12.671], [6.775, 3.838, 14.86], [6.414, 3.651, 10.657], [1.699, 14.47, 1.619], [14.882, 2.951, 1.755], [11.821, 3.688, 4.156], [1.78, 11.821, 4.268]], "Te": [[3.408, 12.309, 12.762], [3.601, 2.953, 1.888], [12.296, 7.336, 6.782], [13.098, 13.532, 0.64], [2.617, 7.102, 14.713], [9.984, 3.851, 11.42], [7.313, 12.883, 4.925], [10.776, 15.054, 6.15], [5.684, 1.511, 4.964], [11.293, 7.015, 11.666], [9.832, 7.65, 9.223], [6.075, 3.838, 6.688], [7.09, 5.638, 3.432], [1.624, 9.151, 3.261], [12.03, 5.815, 15.198], [9.299, 5.894, 1.458], [11.417, 9.743, 12.087], [5.258, 9.682, 8.732], [11.336, 2.218, 9.535], [0.667, 1.084, 13.241], [5.613, 10.343, 4.657], [11.914, 14.308, 3.649], [14.003, 8.252, 0.707], [3.95, 11.202, 6.828], [2.402, 1.001, 4.939], [8.863, 11.705, 9.342], [13.508, 14.811, 11.997], [8.728, 3.194, 7.38], [8.221, 8.378, 6.722], [4.368, 7.762, 12.279], [2.957, 5.33, 8.596], [13.416, 5.831, 9.914], [3.539, 0.674, 10.917], [14.907, 11.396, 13.215], [5.119, 6.992, 7.71], [2.725, 13.321, 10.205], [4.231, 11.119, 0.55], [10.578, 10.267, 3.158], [14.681, 4.299, 11.887], [6.41, 13.034, 9.471], [5.827, 14.431, 3.032], [10.036, 6.802, 5.322], [13.733, 10.939, 9.812], [12.572, 12.95, 8.297], [7.595, 0.239, 8.293], [7.893, 7.611, 15.04], [9.375, 11.037, 6.721], [7.853, 9.559, 2.435], [14.396, 3.82, 7.738], [1.178, 2.598, 9.398], [3.577, 8.068, 5.167], [2.412, 9.116, 10.631], [2.834, 0.845, 7.643], [0.849, 6.604, 1.872], [11.266, 10.054, 14.869], [0.558, 4.841, 5.555], [7.521, 11.235, 13.054], [0.056, 8.894, 12.057], [5.175, 6.84, 1.744], [0.374, 8.26, 7.158], [7.604, 8.025, 10.876], [14.089, 15.043, 9.232], [14.916, 0.197, 5.321], [14.127, 8.619, 4.788], [7.507, 5.894, 12.761], [0.729, 10.379, 0.438], [3.483, 5.445, 3.646], [13.137, 11.63, 4.413], [10.922, 13.47, 11.615], [0.762, 10.783, 8.115]]}}, "run_times": ["melt and quench on a learned NEP in LAMMPS, and an anneal on PET-MAD-S 1.6, 6 runs (100 atoms): 1,115 to 1,170 s each on 4 vCPUs (AMD EPYC).", "r²SCAN+rVV10 relaxation in VASP, 6 runs (100 atoms): 916 to 5,239 s each on 16 vCPUs (AMD EPYC, Intel Xeon).", "r²SCAN response to a field in VASP, with no result, 2 runs: 4,552 to 5,675 s each on 16 vCPUs (Intel Xeon).", "r²SCAN+rVV10 elastic constants in VASP, 5 runs (100 atoms): 1,261 to 1,935 s each on 16 vCPUs (AMD EPYC, Intel Xeon).", "HSE06 levels in VASP, 4 runs (100 atoms): 168 to 219 s each on 16 vCPUs (AMD EPYC, Intel Xeon).", "r²SCAN optical spectrum in VASP, 4 runs (100 atoms): 487 to 992 s each on 16 vCPUs (AMD EPYC, Intel Xeon).", "r²SCAN response to a field in VASP, 2 runs (100 atoms): 2,151 to 5,204 s each on 16 vCPUs (AMD EPYC).", "r²SCAN+rVV10 force constants in VASP (100 atoms): 865 s on 16 vCPUs (AMD EPYC).", "r²SCAN+rVV10 elastic constants in VASP, with no result: 1,544 s on 16 vCPUs (AMD EPYC)."]}